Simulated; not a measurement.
{"formula": "EuVO4", "space_group": "I4_1/amd", "property": "relaxed structure and ground state", "method": {"name": "vdW-DF2", "program": "VASP 6.6.1", "in_general": "The crystal is relaxed with density functional theory in VASP, a plane-wave PAW code, using vdW-DF2, a nonlocal van der Waals functional, with spin. DFT starts from a learned potential's guess (PET-MAD or PET-OMat) where that lies near the starting structure, and from the starting structure too where the guess goes far. A few collinear magnetic orders are tried wherever a moment survives, and the relaxation keeps the starting symmetry unless such an order lowers it. All this is at 0 K, for perfectly ordered crystals, without zero-point energy, spin–orbit coupling or a Hubbard U. VASP gives the energies, forces and stresses, and our own optimiser moves the atoms and the cell, with the stress corrected for the finite cutoff.", "caveats": ["The ground state's runs didn't search the filling of the open d or f shell, so a state of lower energy, perhaps with a gap, may have been missed."]}, "caution": "Some of these results are doubtful; see the notes after them.", "values": {"volume_Å3_per_atom": 15.07, "density_g_per_cm3": 4.9, "formation_energy_eV_per_atom": -3.079, "band_gap_eV": 0.0, "magnetic_order": "ferromagnetic", "net_spin_moment_μB_per_formula_unit": 6.0, "largest_atomic_spin_moment_μB": 6.05}, "structure": {"origin_choice": 2, "cell": {"a": 7.423, "c": 6.563}, "sites": [["Eu", "4a", 0, 0.75, 0.125], ["V", "4b", 0, 0.25, 0.375], ["O", "16h", 0, 0.0684, 0.2065]], "relaxed_in": "vdW-DF2", "starting_structure": "a calculated one from the Materials Project", "before_relaxation": {"space_group": "I4_1/amd", "origin_choice": 2, "cell": {"a": 7.295, "c": 6.402}, "sites": [["Eu", "4a", 0, 0.75, 0.125], ["V", "4b", 0, 0.25, 0.375], ["O", "16h", 0, 0.0685, 0.2043]]}}, "notes_on_the_results": {"notes": ["Relaxed EuVO₄: space group I4_1/amd, 12 atoms in the primitive cell, 15.07 Å³ per atom, 4.90 g/cm³", "Neighbours: Eu has 8 O (4 at 2.42 and 4 at 2.56 Å) [distorted EuO₈ triangular dodecahedron]. V has 4 O at 1.74 Å [VO₄ tetrahedron, angles 101 to 114°]. O has 1 V at 1.74 Å and 2 Eu at 2.42 and 2.56 Å. The shortest Eu–V distance is 3.28 Å.", "Formation energy: −3.079 eV per atom, from bcc Eu (space group Im-3m, antiferromagnetic in vdW-DF2), bcc V (space group Im-3m) and O₂ molecules.", "A moment of about 6 μB marks Eu as trivalent, or nearly so. The real trivalent ion has no moment in its ground state, since its orbital moment, which is left out here, cancels its spin. Functionals also tend to put its one empty majority-spin 4f level too low, which can make a gap far too narrow.", "Magnetism: ferromagnetic, with a net moment of 6.00 μB per formula unit (μ₀M = 0.773 T). The moments within atomic spheres, whose radii are about 0.4 of each atom's shortest bond and so grow with it, are Eu 6.05, O −0.05 μB.", "This is the lowest state found from 14 collinear starts. On the structure relaxed from parallel spins, rougher runs with fewer k-points give the states these energies in meV per Eu, by the share of Eu–Eu pairs that are opposed: parallel, 0; 1/4 at 4.06 Å and 1/4 at 6.16 Å, +18.6; half at 4.06 Å and half at 6.16 Å, +22; 3/4 at 4.06 Å and 1/4 at 6.16 Å, +28; all at 4.06 Å and all at 6.16 Å, +40. With each relaxed and with the full k-points, the best other state of short period lies 20 meV per Eu higher. An order that turns over less often, as with two layers up and two down, or unevenly, as with one spin in four, lies closer to parallel spins, at +17.1 meV per Eu with the full k-points, but isn't counted as the best other state. The list leaves out further states, from +29 up.", "Band gap (vdW-DF2): none, as the valence and conduction bands overlap, by at least 0.05 eV. The density of states at the Fermi level, averaged over about 0.1 eV, is 1.34 per eV per atom. Its spin polarisation is 100%, in favour of the majority spin. It is a half-metal: the minority spin has a gap of 2.97 eV, with the Fermi level 0.45 eV above the gap's lower edge. But vdW-DF2 puts europium's filled 4f states too high, which often closes a gap, and makes what is said of the two spins unreliable. The electrons here nearly fill whole bands, so the real crystal may well be a semiconductor."], "on_the_method": {"caveats": ["A moment of about 6 μB marks Eu as trivalent, or nearly so. The real trivalent ion has no moment in its ground state, since its orbital moment, which is left out here, cancels its spin. Functionals also tend to put its one empty majority-spin 4f level too low, which can make a gap far too narrow.", "The density of states at the Fermi level, averaged over about 0.1 eV, is 1.34 per eV per atom. Its spin polarisation is 100%, in favour of the majority spin. It is a half-metal: the minority spin has a gap of 2.97 eV, with the Fermi level 0.45 eV above the gap's lower edge. But vdW-DF2 puts europium's filled 4f states too high, which often closes a gap, and makes what is said of the two spins unreliable."]}}, "run_times": {"this_calculation": ["VASP, vdW-DF2 single point, 13 runs (12 atoms, spin-polarised): from 83 s (3×3×3 k-mesh, light settings) to 7.8 min (45 k-points, light settings) on 16 vCPUs, summing to 41 min.", "VASP, vdW-DF2 single point, 9 runs (spin-polarised): from 5.3 min (24 atoms, 36 k-points, light settings) to 9.6 h (48 atoms, 64 k-points) on 32 vCPUs, summing to 12 h.", "The learned potential PET-OMat, finite-difference Hessian to precondition DFT's relaxation, 7 runs: from 8 s (12 atoms) to 11 s (48 atoms) on 4 vCPUs (AMD EPYC), summing to 64 s.", "VASP, vdW-DF2 relaxation, 3 runs (12 atoms, spin-polarised): from 16 min (5×5×5 k-mesh, 4 steps) to 74 min (256 k-points, 6 steps) on 16 vCPUs (AMD EPYC), summing to 2.2 h.", "VASP, vdW-DF2 relaxation, 5 runs (spin-polarised): from 34 min (24 atoms, 54 k-points, 4 steps) to 5.0 h (48 atoms, 36 k-points, 5 steps) on 32 vCPUs, summing to 10 h.", "VASP, vdW-DF2 single point with band energies (12 atoms, 256 k-points, bands at 74 k-points, spin-polarised): 12 min on 16 vCPUs (AMD EPYC).", "Together these used 761 vCPU-hours."]}}